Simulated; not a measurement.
{"formula": "Rb2LiLaBr6", "space_group": "P2_1/c", "property": "effective masses", "method": {"name": "r²SCAN+rVV10 without spin–orbit coupling or phonons, as the bare bands' conductivity masses, averaged over each edge's carriers at 300 K", "program": "The DFT code and BoltzTraP2 26.3.1"}, "notes": ["A carrier's mass is the harmonic mean over directions.", "The distance to the next band is the least at one k-point, among the states within 0.1 eV of the edge.", "A density-of-states mass gives the effective density of states at 300 K, and can lie under the conductivity mass where a band isn't parabolic.", "Spin–orbit coupling splits a degenerate valence top, and can make the holes' density-of-states mass lighter.", "Values are capped at 50 mₑ. A heavier mass is only rough, and the interpolation's noise can make it far too light.", "Coordinates of k are in the reciprocal axes of the conventional cell.", "The remaining notes are on the crystal's structure and ground state.", "The gap of a halide in r²SCAN+rVV10 is typically 25 to 35% too narrow, by our tests."], "caution": "Some of these results are doubtful; see the notes after them.", "structure": {"cell": {"a": 7.655, "b": 7.95, "c": 13.359, "beta": 124.43}, "sites": [["Rb", "4e", 0.229, 0.0639, 0.7484], ["Li", "2a", 0, 0, 0], ["La", "2d", 0.5, 0, 0.5], ["Br", "4e", 0.1513, 0.2091, 0.4601], ["Br", "4e", 0.256, 0.6948, 0.4627], ["Br", "4e", 0.3161, 0.0105, 0.2401]], "relaxed_in": "r²SCAN+rVV10", "starting_structure": "a calculated one from the Alexandria database"}, "values": {"electron_mass_mₑ": "over 50", "electron_masses_by_direction_mₑ": {"at 13° from c": "over 50", "along b": "over 50", "at 13° from the normal to the bc plane": "over 50"}, "electron_density_of_states_mass_mₑ": 33, "effective_density_of_conduction_states_at_300_K_per_cm3": 4.7e+21, "conduction_bottom_at": "Γ", "distance_to_the_next_conduction_band_eV": 0.0, "hole_mass_mₑ": 4.7, "hole_masses_by_direction_mₑ": {"normal to the ab plane": 3.4, "along b": 5.7, "along a": 5.7}, "hole_density_of_states_mass_mₑ": 9.5, "effective_density_of_valence_states_at_300_K_per_cm3": 7.4e+20, "valence_top_at": "zone-boundary point k = (0.5, 0.5, −0.5)", "distance_to_the_next_valence_band_eV": 0.0}, "ground_state": {"method": "r²SCAN+rVV10", "program": "dft", "energy_above_hull_meV_per_atom": 43, "magnetic_order": "none"}, "notes_on_the_results": {"notes": ["The conduction band comes within 0.02 eV of its bottom at a point near k = (0.31, 0.3, −0.29) too.", "Electrons, whose edge lies at Γ: 540 mₑ at 13° from c, 640 along b and 1100 at 13° from the normal to the bc plane, with a harmonic mean of 690. Their band comes within 0.02 eV of that edge at a point near k = (0.31, 0.3, −0.29), where the gap counts as direct. Their density-of-states mass, with all bands and valleys, is 32.6 mₑ. At the edge's own wavevector, the next band lies 0.02 eV higher. Among the states within 0.1 eV of the edge, that vertical distance falls to zero.", "The valence band comes within 0.02 eV of its top at a point near k = (0.31, 0.3, −0.29) too.", "Two bands meet at the valence top, to within 5 meV.", "HSE06 puts a band edge in another valley, so the masses may differ from these."], "on_the_method": {"known_error": "We have no test on bands as narrow as its electrons' and holes', whose masses depend strongly on the functional, and whose real carriers often hop as small polarons."}}, "run_times": {"this_property": ["r²SCAN+rVV10 single point with band energies, 5 runs (20 atoms, 18 k-points): from 6 s (bands at 30 k-points) to 1.9 min (bands at 320 k-points) on 16 vCPUs, summing to 5.3 min.", "r²SCAN+rVV10 single point with band energies (20 atoms, 18 k-points, bands at 2 k-points): 24 s on 4 vCPUs (Intel Xeon).", "BoltzTraP2, band interpolation and Boltzmann transport (20 atoms, 30 bands, 436 irreducible k-points): 7 s on 4 vCPUs (AMD EPYC).", "Together these used 86 vCPU-minutes."]}}